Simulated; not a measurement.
{"formula": "ZrPdAg", "space_group": "P6_3/mmc", "property": "plasma frequency and Fermi velocity", "method": {"name": "r²SCAN", "program": "The DFT code and BoltzTraP2 26.3.1", "known_error": "In our tests on 28 metals, its plasma frequencies missed the measured ones by 13% in the median and were mostly too high, most of all in the magnets Fe and FeSn, at 1.7 and 2.6 times the measured."}, "notes": ["BoltzTraP2 interpolated the bands from 2380 irreducible k-points. The sums over the Fermi surface are at 300 K, without spin–orbit coupling. The plasma frequency is Drude's, unscreened. All electrons are taken to have one mean free path λ, which isn't calculated. Correlations that make electrons heavier are left out."], "values": {"plasma_frequency_eV": 4.7, "rms_fermi_velocity_1e5_m_per_s": 4.94, "resistivity_times_mean_free_path_1e-16_ohm_m2": 12.0, "lowest_plasma_frequency_eV": 3.81, "highest_plasma_frequency_eV": 6.11, "resistivity_times_mean_free_path_along_best_axis_1e-16_ohm_m2": 7.39, "resistivity_times_mean_free_path_along_worst_axis_1e-16_ohm_m2": 17.4}, "structure": {"cell": {"a": 4.746, "c": 5.562}, "sites": [["Zr", "2c", "1/3", "2/3", 0.25], ["Pd", "2d", "1/3", "2/3", 0.75], ["Ag", "2a", 0, 0, 0]], "relaxed_in": "r²SCAN", "starting_structure": "a calculated one from the Alexandria database"}, "ground_state": {"method": "r²SCAN", "program": "dft", "energy_above_hull_meV_per_atom": 49, "magnetic_order": "none"}, "notes_on_the_results": {"notes": ["The plasma frequency is 3.81 eV in the ab plane and 6.11 along c, with a root mean square of 4.70. On their own k-mesh, these sums have 0.63 states per eV and atom at the Fermi level.", "The resistivity times λ is 17.4 × 10⁻¹⁶ Ω m² in the ab plane and 7.39 along c, with a harmonic mean of 12.0.", "The remaining notes are on the crystal's structure and ground state.", "The crystal lies 49 meV per atom above another structure of this formula, one from OQMD in space group I4mm."]}, "run_times": {"this_property": ["r²SCAN single point with band energies, 6 runs (6 atoms, 567 k-points): from 12 s (bands at 70 k-points) to 28 s (bands at 320 k-points) on 4 vCPUs, summing to 2.2 min.", "r²SCAN single point with band energies, 4 runs (6 atoms, 567 k-points): from 6 s (bands at 360 k-points) to 18 s (bands at 975 k-points) on 16 vCPUs, summing to 53 s.", "BoltzTraP2, band interpolation and Boltzmann transport, 5 runs (6 atoms, 5 bands): from 5 s (168 irreducible k-points) to 54 s (2,380 irreducible k-points) on 4 vCPUs (AMD EPYC), summing to 87 s.", "Together these used 29 vCPU-minutes."]}}